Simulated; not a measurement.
{"formula": "Mg3RhGa", "space_group": "Pmmn", "property": "optical response and colour of a metal", "method": {"name": "r²SCAN", "program": "dft", "known_error": "In our tests on 21 metals, its reflectance near 633 nm missed the measured one by 4 percentage points in the median, but by 19 to 28 in copper, TiN and AuAl₂, and in an earlier test by 38 in VN."}, "notes": ["The spectrum is that of independent particles, without local fields or spin–orbit coupling. The free electrons' damping isn't calculated, but taken as 0.1 eV. The transitions between bands are smeared by 0.1 eV, and their lifetimes, which would smooth peaks and dips, are left out.", "A reflectance is a flat surface's at normal incidence, and the colour is that of its mirror reflection in daylight. They and ε are means over polarisations. The film is free-standing and has that mean ε, and the sunlight is AM1.5G. The sphere is far smaller than the wavelength, and a value for a range is a mean over photon energy. The dip is the lowest clear local minimum from 390 to 750 nm, and its place is only rough.", "The lowest plasmon is taken as the first energy at which ε₁ rises through zero with an ε₂ under 2, or under 5 if that zero is sharp. The strongest peak of energy loss can lie far higher. Over 8 eV ε₁ often grazes zero, so the plasmon can be many eV wide, and another zero could have counted. Its energy hasn't been tested against measurement."], "values": {"unscreened_plasma_energy_of_free_electrons_eV": 5.59, "least_unscreened_plasma_energy_over_polarisations_eV": 5.17, "polarisation_of_plasmon_and_onset": "along a", "lowest_plasmon_eV": 12.88, "interband_onset_eV": null, "reflectance_percent": {"450 nm": 56, "550 nm": 56, "633 nm": 58, "650 nm": 58}, "permittivity_at_633_nm": {"ε1": -5.4, "ε2": 18}, "dip_in_reflectance": {"wavelength_nm": 570, "reflectance_percent": 55}, "interband_ε2": {"0.5 eV": 50, "0.75 eV": 29, "1 eV": 18, "1.25 eV": 17, "1.5 eV": 16, "2 eV": 16, "3 eV": 12, "5 eV": 4.7}, "plasmonic_quality_−ε1/ε2_at_633_nm": 0.31, "colour_CIELAB": {"L*": 80, "a*": -1, "b*": 0, "C*": 1}, "sunlight_absorbed_by_an_opaque_piece_percent": 35, "daylight_through_a_10_nm_film_percent": 25, "width_of_hyperbolic_range_eV": 0.0, "absorption_of_a_small_sphere_in_water_um2_per_um3": {"400 to 700 nm": 18, "700 to 1350 nm": 6.5}, "mean_interband_ε2_from_800_to_2500_nm": 24}, "structure": {"origin_choice": 2, "cell": {"a": 4.438, "b": 7.792, "c": 5.293}, "sites": [["Mg", "2a", 0.25, 0.25, 0.2442], ["Mg", "4e", 0.25, 0.0566, 0.7185], ["Rh", "2b", 0.25, 0.75, 0.5002], ["Ga", "2b", 0.25, 0.75, 0.0338]], "relaxed_in": "r²SCAN", "starting_structure": "a calculated one from the Alexandria database"}, "ground_state": {"method": "r²SCAN", "program": "dft", "energy_above_hull_meV_per_atom": 84, "magnetic_order": "none"}, "notes_on_the_results": {"notes": ["The free electrons' plasma energy is 5.59 eV (6.1 along a, 5.2 along b and 5.4 along c). The plasmon is given for light polarised along a, where the crystal conducts best. With the transitions between bands, the lowest plasmon lies at 12.88 eV, where that polarisation's ε₁ rises through zero and ε₂, with the free electrons' part, is 0.69.", "For light polarised along a, the ε₂ of the transitions between bands is already over 1 at 0.3 eV, the lowest energy that is looked at, so no onset is given. A clear window, in which it stays under 1 just above the plasmon, is looked for only where the plasmon lies under 5 eV.", "At 633 nm, depending on the polarisation, it reflects 60% along a, 61% along b and 54% along c, a contrast of 7 points.", "The absorption of a small sphere of it in water has no strong, clear peak between 0.5 and 5 eV, but rises to 108 μm² per μm³ by 5 eV. The sphere's plasmon needs ε₁ near −3.5 and a small ε₂.", "From 1.35 eV to 1.61 eV, ε₁ is negative for one polarisation and positive for another, and that is the widest of several such stretches. But to count as hyperbolic it has to be larger in size than ε₂ in both, and no such range is 0.05 eV wide. Within that stretch it comes nearest at 1.44 eV, where ε is −11 + 11i along a, 2.2 + 19i along b and −13 + 21i along c.", "The remaining notes are on the crystal's structure and ground state.", "The crystal lies 84 meV per atom above another structure of this formula, one built by analogy with a form of Mg₃RhSn, in space group Cmcm."]}, "run_times": {"this_property": ["r²SCAN single point with independent-particle optics (10 atoms, 336 k-points, 168-point k-mesh for the optics, 126 bands, k·p interpolation between the k-points): 1.7 min on 4 vCPUs (Intel Xeon)."]}}